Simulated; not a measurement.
{"material": "amorphous B₃₉Al₃₄Si₂₇ oxide", "family": "silicate glasses and oxynitrides", "design": {"base": "Al", "second": "B", "second_percent": 39, "third": "Si", "third_percent": 27, "fourth": null, "fourth_percent": 0, "nitrogen": 0}, "nominal_atomic_percent": {"Al": 12.9, "B": 14.8, "O": 62.05, "Si": 10.25}, "method": "One cell of this glass, which learned potentials quenched from the melt and DFT then relaxed. One cell's values scatter about the glass's. Springs kept the hot anions from pairing. So fast a quench leaves more disorder than a real glass has, and the composition may really crystallise or unmix. VASP then calculated the cells in r²SCAN+rVV10 at one k-point, without spin. A cell counts as relaxed if no force is over 0.15 eV/Å. A learned potential proposes how the ions follow a strain or a field, and directions in which it slides are pinned. That can leave one cell's modulus a fifth too high. The moduli are Voigt's averages, an upper bound. Neighbours are counted within 1.32 times the cation's usual distance to its three nearest anions, and their means are over the cations. The mean bond length averages each kind of bond's median. The formation energy is from the elements' crystals and molecules, whose runs had their own cutoff and k-meshes, with no correction. The electrons' responses are plain r²SCAN's. The spectrum is of independent electrons on a finer mesh, with the empty bands raised by HSE06's shift. Tauc's line is fitted where α is 30,000 to 200,000 per cm, and no gap is given where it ends well below the cells' lowest transitions. The index is at 633 nm, from ε∞ in a finite field, with that spectrum's dispersion.", "check_against_measurements": {"summary": "Against measurements on dense films and bulk glasses of oxides and oxynitrides, this method's mean error, and its root-mean-square error in a change, were: density 1% low and 5% (45 cases); Young's modulus 18% low and 21% (29 cases); index 1% high and 3% (34 cases); dielectric constant κ 3% low and 37% (76 cases); Tauc gap 13% low and 23% (31 cases, and 1 with no value). Over amorphous materials of all sorts, they were 1% high and 2% for 50 bond lengths, and 1% high and 13% for 53 coordination numbers. No formation energy or thermal conductivity was compared.", "properties": {"density": {"bar": "met", "least_change_taken_as_resolved": "12%"}, "Young's modulus": {"bar": "missed, with an error in a change of 21% (23% among films), against a bar of 11% and 64% for predicting no change", "least_change_taken_as_resolved": "26%"}, "refractive index": {"bar": "missed, with an error in a change of 4.1% among films, against a bar of 3.5% and 19% for predicting no change", "least_change_taken_as_resolved": "7%"}, "dielectric constant κ": {"bar": "missed, with an error in a change of 37% (45% among films), against a bar of 15% and 90% for predicting no change", "least_change_taken_as_resolved": "57%"}, "Tauc gap": {"bar": "missed, with an error in a change of 23%, against a bar of 9% and 39% for predicting no change", "least_change_taken_as_resolved": "26%"}, "mean bond length": {"bar": "missed, with an error in a change of 2.7% among films, against a bar of 2% and 22% for predicting no change", "least_change_taken_as_resolved": "4%"}, "mean coordination number": {"bar": "missed, with an error in a change of 13% (15% among films), against a bar of 10% and 69% for predicting no change", "least_change_taken_as_resolved": "17%"}}}, "atoms_in_the_cell": {"Al": 13, "B": 15, "O": 64, "Si": 11}, "density_g_per_cm3": 2.42, "youngs_modulus_gpa": 75.837, "mean_coordination": 3.769, "mean_bond_length_angstrom": 1.62, "formation_energy_ev_per_atom": -2.84, "static_dielectric_constant": 4.874, "refractive_index": 1.543, "tauc_gap_ev": 6.949, "bulk_modulus_gpa": 47.623, "shear_modulus_gpa": 30.713, "electronic_dielectric_constant": 2.353, "hse06_gap_between_levels_at_gamma_ev": 6.3, "failures": [], "structure_from_the_learned_potential": {"cubic_cell_side_angstrom": 10.95, "positions_angstrom": {"Al": [[3.644, 10.259, 3.685], [7.665, 6.271, 1.048], [1.462, 7.439, 8.95], [9.128, 10.53, 3.724], [2.025, 3.647, 5.697], [4.566, 4.709, 1.635], [7.832, 9.001, 10.736], [8.441, 6.553, 4.283], [2.456, 10.338, 0.687], [0.725, 5.093, 10.492], [3.781, 8.023, 2.221], [4.866, 4.529, 5.523], [3.555, 6.802, 10.862]], "B": [[8.701, 8.921, 5.75], [9.846, 7.151, 9.99], [6.039, 5.755, 3.301], [6.305, 0.619, 0.392], [7.508, 9.345, 7.871], [5.096, 4.465, 9.749], [3.885, 8.507, 8.865], [9.346, 2.376, 3.303], [1.386, 5.322, 3.848], [6.584, 5.051, 7.743], [10.917, 2.969, 9.13], [1.208, 10.392, 3.477], [2.607, 6.114, 6.696], [4.285, 1.798, 1.204], [2.61, 7.377, 4.585]], "O": [[4.665, 2.838, 5.38], [8.792, 10.226, 5.414], [4.381, 0.924, 8.693], [6.816, 1.306, 5.327], [7.335, 8.91, 9.123], [9.171, 7.955, 4.898], [5.64, 1.401, 1.246], [4.958, 5.091, 3.816], [2.443, 10.755, 7.307], [8.896, 6.062, 2.439], [8.878, 5.108, 5.156], [4.603, 9.321, 8.026], [5.051, 9.235, 2.635], [10.923, 5.009, 3.678], [6.908, 7.95, 1.14], [4.608, 0.721, 3.743], [3.204, 4.867, 6.415], [0.226, 1.882, 8.373], [2.019, 10.566, 4.684], [10.874, 10.258, 3.38], [3.753, 6.369, 1.713], [0.983, 10.34, 10.724], [9.312, 9.893, 0.069], [5.629, 5.155, 8.73], [3.217, 8.388, 3.876], [8.926, 1.167, 3.026], [10.139, 5.84, 9.572], [2.996, 7.153, 5.852], [4.011, 3.07, 1.618], [10.17, 10.472, 8.616], [9.592, 3.344, 9.387], [7.95, 4.944, 10.848], [7.924, 5.006, 8.146], [3.407, 0.858, 0.733], [9.315, 3.405, 2.344], [0.406, 4.219, 6.14], [10.78, 8.121, 9.583], [6.531, 2.159, 7.738], [3.135, 8.64, 0.736], [6.2, 5.08, 6.463], [7.791, 9.605, 3.024], [0.124, 0.32, 6.289], [1.654, 6.657, 3.903], [2.202, 10.33, 2.493], [1.879, 6.383, 10.33], [8.809, 7.367, 10.784], [4.467, 7.535, 9.581], [8.914, 1.481, 7.129], [2.151, 1.977, 5.82], [5.152, 3.111, 9.826], [6.266, 5.403, 1.954], [2.529, 8.738, 8.935], [6.69, 10.264, 0.728], [9.885, 2.706, 4.546], [4.448, 5.128, 10.771], [1.705, 6.323, 7.644], [8.148, 8.533, 6.96], [7.049, 10.594, 7.505], [6.643, 0.979, 10.081], [0.091, 5.086, 1.118], [4.647, 0.197, 6.14], [6.749, 6.686, 3.931], [2.193, 4.306, 4.055], [1.0, 3.663, 9.639]], "Si": [[1.691, 0.495, 6.075], [9.997, 4.851, 2.265], [7.391, 1.06, 6.832], [10.573, 9.882, 10.069], [10.156, 4.191, 5.105], [4.039, 10.761, 7.577], [5.189, 1.357, 5.103], [6.59, 9.285, 2.09], [8.757, 4.715, 9.49], [5.687, 1.8, 9.058], [10.272, 0.784, 7.604]]}}, "structure_relaxed_by_dft": {"cubic_cell_side_angstrom": 10.82, "positions_angstrom": {"Al": [[3.939, 10.121, 3.991], [7.536, 6.21, 1.071], [1.46, 7.411, 8.868], [9.051, 10.365, 3.651], [1.969, 3.574, 5.77], [4.38, 4.767, 1.776], [7.699, 8.948, 10.623], [8.33, 6.479, 4.289], [2.509, 10.171, 0.556], [0.818, 5.071, 10.433], [3.44, 8.171, 2.218], [4.783, 4.511, 5.569], [3.612, 6.81, 10.736]], "B": [[8.631, 8.815, 5.724], [9.73, 7.083, 9.903], [5.911, 5.785, 3.355], [6.094, 0.67, 0.351], [7.343, 9.267, 7.781], [4.924, 4.347, 9.705], [3.883, 8.287, 8.561], [9.278, 2.336, 3.236], [1.378, 5.339, 3.948], [6.577, 4.976, 7.773], [0.076, 2.921, 9.068], [1.221, 10.033, 3.23], [2.603, 5.974, 6.785], [4.154, 1.859, 1.31], [2.711, 7.309, 4.739]], "O": [[4.658, 2.814, 5.347], [8.719, 10.115, 5.359], [4.191, 0.836, 8.18], [6.798, 1.334, 5.216], [7.121, 8.879, 9.04], [9.143, 7.832, 4.913], [5.532, 1.562, 1.169], [4.818, 5.123, 3.872], [2.416, 10.291, 6.779], [8.771, 6.035, 2.459], [8.69, 4.998, 5.139], [4.622, 9.04, 7.661], [4.949, 9.181, 2.694], [10.783, 5.033, 3.745], [6.765, 7.891, 1.115], [4.637, 0.845, 3.489], [3.169, 4.702, 6.548], [0.328, 1.872, 8.237], [2.054, 10.622, 4.258], [10.742, 9.975, 3.256], [3.592, 6.455, 1.769], [1.017, 10.239, 10.497], [9.182, 9.858, 0.016], [5.75, 4.98, 8.865], [3.313, 8.343, 4.092], [8.879, 1.123, 2.931], [10.071, 5.769, 9.539], [3.129, 6.97, 5.972], [3.848, 3.113, 1.761], [10.078, 10.352, 8.409], [9.565, 3.257, 9.364], [7.917, 4.854, 10.817], [7.944, 4.945, 8.085], [3.281, 0.87, 0.882], [9.25, 3.398, 2.319], [0.341, 4.102, 6.194], [10.64, 8.062, 9.461], [6.392, 2.199, 7.628], [3.44, 8.612, 0.485], [6.094, 5.062, 6.526], [7.682, 9.457, 3.02], [0.109, 0.386, 6.067], [1.688, 6.662, 4.049], [2.086, 9.537, 2.246], [1.889, 6.422, 10.275], [8.672, 7.317, 10.664], [4.379, 7.23, 9.207], [8.82, 1.547, 7.069], [2.236, 1.916, 5.808], [4.665, 3.006, 9.557], [6.125, 5.415, 2.007], [2.567, 8.686, 8.732], [6.575, 10.233, 0.768], [9.798, 2.65, 4.493], [4.352, 5.064, 10.748], [1.603, 6.223, 7.619], [8.034, 8.441, 6.921], [6.897, 10.512, 7.348], [6.245, 0.881, 9.843], [0.184, 5.103, 1.194], [4.598, 10.775, 5.659], [6.643, 6.696, 3.988], [2.156, 4.299, 4.165], [1.096, 3.616, 9.603]], "Si": [[1.661, 0.458, 5.757], [9.909, 4.856, 2.29], [7.306, 1.124, 6.755], [10.447, 9.804, 9.89], [10.0, 4.123, 5.112], [3.979, 10.424, 7.173], [5.212, 1.418, 4.863], [6.457, 9.204, 2.09], [8.725, 4.625, 9.458], [5.371, 1.761, 8.802], [10.202, 0.824, 7.443]]}}, "run_times": ["melt and quench on the learned potential PET-MAD-S 1.6 (with VASP's single points, to correct its pressure), 6 runs (100 to 103 atoms): 5,797 to 6,289 s each on 4 vCPUs (AMD EPYC).", "r²SCAN+rVV10 relaxation in VASP, 6 runs (100 to 103 atoms): 190 to 1,234 s each on 16 vCPUs (AMD EPYC, Intel Xeon).", "r²SCAN response to a field in VASP, 4 runs (100 to 103 atoms): 578 to 1,537 s each on 16 vCPUs (AMD EPYC, Intel Xeon).", "r²SCAN response to a field in VASP (again, by damped steps, as the Born charges had missed their sum rule) (100 atoms): 1,757 s on 16 vCPUs (AMD EPYC).", "r²SCAN+rVV10 force constants in VASP, 4 runs (100 to 103 atoms): 413 to 682 s each on 16 vCPUs (AMD EPYC).", "r²SCAN+rVV10 elastic constants in VASP, 6 runs (100 to 103 atoms): 541 to 1,231 s each on 16 vCPUs (AMD EPYC, Intel Xeon).", "HSE06 levels in VASP, 4 runs (100 to 103 atoms): 74 to 182 s each on 16 vCPUs (AMD EPYC, Intel Xeon).", "r²SCAN optical spectrum in VASP, 4 runs (100 to 103 atoms): 329 to 515 s each on 16 vCPUs (AMD EPYC, Intel Xeon)."]}